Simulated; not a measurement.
{"material": "Immm Nb₃B₄(001) on Ccce AuSn₄(010)", "family": "joints between two conductors", "design": {"substrate": "AuSn4", "film": "Nb3B4", "fit": 1}, "method": "One abrupt interface between two stoichiometric slabs in vacuum, at 0 K, with the film strained to the substrate. Indices are on the axes of each space group's standard setting. Each crystal was relaxed beforehand in r²SCAN+rVV10 in VASP. The learned potential PET-MAD ranked its faces and endings, and with D3 chose the arrangement, and but for magnetic metals and some other magnets set the film's thinning and inner displacements and each slab's far face, which DFT holds as they are. r²SCAN+rVV10 in our DFT code (PAW, 480 eV, dipole correction) relaxed up to 6 Å on each side of the interface, and the same atoms of each slab alone, for up to three pairs of endings. The values are those of the pair with the highest work of separation less the cost of its two cuts, which is the potential's less what the bare slabs gain in DFT.", "check_against_measurements": {"summary": "The works were compared with published values for 30 pairs. The 6 pairs of solid elements, whose values rest on estimated surface energies, were 0.27 J/m² off (root mean square), but the 24 of a metal on a carbide, nitride or boride, mostly measured as liquid drops and then raised by 28% (the median by which the solid metals' calculated surface energies exceed their liquids' measured surface tensions), were 1.3 J/m² too high on average, and their differences hardly beat predicting none (1.15 against 1.26 J/m²). The work functions of 41 faces, nearly all of elements, were 0.31 eV off, and 0.11 eV too low on average. Works between other compounds, and the distance, are unchecked. About a fifth of the library was added after this comparison: most of its magnets, ordered alloys and semimetals, every crystal of over 24 atoms, and those with Pr, Nd or a noble gas.", "properties": {"work of separation": {"bar": "missed, with an error in a change of 1.18 J/m², against a bar of 0.45 and 1.44 for predicting no change", "least_change_taken_as_resolved": "1.45 J/m²"}, "contact potential": {"bar": "missed, with an error in a change of 0.41 eV, against a bar of 0.30 and 0.82 for predicting no change", "least_change_taken_as_resolved": "0.45 eV"}}}, "warnings": ["Nothing tests how far the two crystals would react in time, or whether this interface could be grown. Other faces, endings or oxygen contents can give very different values."], "caution": "Some of these results are doubtful; see the notes after them.", "substrate": {"formula": "AuSn4", "space_group": "Ccce", "lattice_lengths_A": [6.533, 11.803, 6.516], "face": "(010)", "cells_in_the_ending": 1, "outer_planes_before_relaxing": "Au, Sn₄ at 1.5 Å (the cut goes through a plane of Au₂, and leaves it partly filled, with Au)", "on_the_relaxed_bare_face": "each element's outermost atom lies at a depth of 0.0 Å for Au and 0.4 Å for Sn", "bare_work_function_eV": 4.36}, "film": {"formula": "Nb3B4", "space_group": "Immm", "lattice_lengths_A": [3.141, 3.298, 14.069], "face": "(001)", "cells_in_the_ending": 1, "outer_planes_before_relaxing": "Nb, B at 0.7 Å, B at 1.7 Å, Nb at 2.6 Å", "on_the_relaxed_bare_face": "each element's outermost atom lies at a depth of 0.0 Å for Nb and 0.7 Å for B", "note": "The lattice lengths are the unstrained crystal's, and the bare levels the strained film's.", "bare_work_function_eV": 3.93}, "fit": "4 cells of Nb₃B₄(001) on 1 of AuSn₄(010), with [100] along [001], in 42.6 Å² and 76 atoms; the film is strained by +3.7% and −1.0% in the plane and −0.4% along its normal", "values": {"work_of_separation_J_per_m2": 2.76, "shortest_distance_across_A": 2.73, "contact_potential_eV": -0.43}, "standard_errors": {}, "definitions": {"work_of_separation_J_per_m2": "The energy to part the interface into two relaxed slabs, with the film still strained.", "shortest_distance_across_A": "The shortest distance between an atom of the substrate and one of the film.", "contact_potential_eV": "The film's work function less the substrate's, on the bare faces that join."}, "search": ["the learned potential PET-MAD, with D3's dispersion, relaxed 32 placings, and has a work of separation of 2.74 J/m² for this one", "AuSn₄ ends, before relaxing and in one cell of its face, in Au, Sn₄ at 1.5 Å (the cut goes through a plane of Au₂, and leaves it partly filled, with Au)", "Nb₃B₄ ends, before relaxing and in one cell of its face, in Nb, B at 0.7 Å, B at 1.7 Å, Nb at 2.6 Å"], "other_endings": [], "bonding": "shortest distance across 2.73 Å (B–Sn, the film's atom first); contacts within 1.17 times their covalent radii and 0.7 Å of both atoms' shortest: Nb–Sn 23.5 per nm² at 2.78–3.29 Å, Nb–Au 4.7 per nm² at 2.86–3.47 Å", "structure": {"cell_A": [[6.516, 0.0, 0.0], [0.0, 6.533, 0.0], [0.0, 0.0, 38.4]], "symbols": "Au Sn Sn Sn Sn Sn Sn Sn Sn Au Au Sn Sn Sn Sn Sn Sn Sn Sn Au Nb B B Nb B B Nb Nb B B Nb B B Nb Nb B B Nb B B Nb Nb B B Nb B B Nb Nb B B Nb B B Nb Nb B B Nb B B Nb Nb B B Nb B B Nb Nb B B Nb B B Nb", "substrate_atoms": 20, "positions_from_the_learned_potential_A": [[6.51, 6.52, 7.37], [4.7, 4.67, 7.82], [1.81, 1.85, 7.81], [4.66, 1.82, 7.76], [1.85, 4.7, 7.75], [5.44, 5.46, 10.62], [1.08, 1.08, 10.62], [4.33, 2.19, 10.65], [2.18, 4.35, 10.65], [0.0, 3.27, 12.17], [3.26, 0.0, 12.17], [5.57, 1.2, 14.01], [1.03, 5.49, 13.66], [4.27, 4.32, 13.62], [2.17, 2.05, 13.77], [6.03, 1.56, 17.05], [1.07, 4.57, 16.45], [4.83, 5.06, 16.43], [2.64, 0.45, 16.64], [3.23, 2.94, 16.27], [6.08, 4.74, 31.03], [1.19, 3.1, 30.34], [6.08, 3.11, 29.39], [1.19, 4.74, 28.5], [2.82, 3.11, 27.6], [1.19, 6.38, 26.65], [2.82, 4.74, 25.92], [1.19, 3.11, 24.1], [6.08, 4.74, 23.38], [1.19, 4.74, 22.42], [6.07, 6.38, 21.51], [1.18, 4.72, 20.62], [2.82, 4.74, 19.73], [1.17, 6.35, 18.95], [6.08, 1.47, 31.03], [1.19, 6.37, 30.34], [6.08, 6.37, 29.39], [1.19, 1.47, 28.5], [2.82, 6.37, 27.6], [1.19, 3.11, 26.65], [2.82, 1.48, 25.92], [1.19, 6.38, 24.1], [6.08, 1.48, 23.37], [1.19, 1.48, 22.42], [6.08, 3.11, 21.51], [1.19, 1.48, 20.61], [2.82, 1.48, 19.73], [1.24, 3.1, 18.91], [2.82, 4.74, 31.03], [4.45, 3.1, 30.34], [2.82, 3.11, 29.39], [4.45, 4.74, 28.5], [6.07, 3.11, 27.6], [4.45, 6.38, 26.65], [6.08, 4.74, 25.92], [4.45, 3.11, 24.1], [2.82, 4.74, 23.38], [4.45, 4.74, 22.42], [2.81, 6.38, 21.51], [4.45, 4.74, 20.62], [6.07, 4.72, 19.72], [4.44, 6.38, 18.95], [2.82, 1.47, 31.03], [4.45, 6.37, 30.34], [2.82, 6.37, 29.39], [4.45, 1.47, 28.5], [6.07, 6.37, 27.6], [4.45, 3.11, 26.65], [6.08, 1.48, 25.92], [4.45, 6.38, 24.1], [2.82, 1.48, 23.38], [4.45, 1.48, 22.42], [2.82, 3.11, 21.52], [4.45, 1.49, 20.61], [6.08, 1.48, 19.71], [4.42, 3.13, 18.91]], "relaxed_positions_A": [[6.51, 6.52, 7.37], [4.7, 4.67, 7.82], [1.81, 1.85, 7.81], [4.66, 1.82, 7.76], [1.85, 4.7, 7.75], [5.44, 5.46, 10.62], [1.08, 1.08, 10.62], [4.33, 2.19, 10.65], [2.18, 4.35, 10.65], [0.0, 3.27, 12.17], [3.26, 0.0, 12.17], [5.56, 1.16, 13.98], [1.04, 5.48, 13.64], [4.28, 4.31, 13.61], [2.16, 2.03, 13.77], [6.02, 1.62, 17.0], [1.15, 4.48, 16.41], [4.91, 5.21, 16.4], [2.59, 0.54, 16.65], [3.43, 2.98, 16.23], [6.07, 4.75, 31.05], [1.18, 3.11, 30.36], [6.07, 3.11, 29.41], [1.18, 4.75, 28.52], [2.81, 3.11, 27.62], [1.19, 6.38, 26.67], [2.82, 4.75, 25.94], [1.19, 3.11, 24.12], [6.07, 4.75, 23.39], [1.19, 4.75, 22.42], [6.07, 6.38, 21.52], [1.19, 4.73, 20.6], [2.81, 4.75, 19.69], [1.15, 6.36, 18.92], [6.07, 1.48, 31.05], [1.18, 6.38, 30.36], [6.07, 6.38, 29.41], [1.18, 1.48, 28.52], [2.81, 6.38, 27.62], [1.19, 3.12, 26.67], [2.82, 1.48, 25.94], [1.19, 6.38, 24.12], [6.07, 1.48, 23.39], [1.19, 1.48, 22.42], [6.08, 3.11, 21.52], [1.19, 1.48, 20.6], [2.82, 1.5, 19.71], [1.22, 3.11, 18.9], [2.81, 4.75, 31.05], [4.44, 3.11, 30.36], [2.81, 3.11, 29.41], [4.44, 4.75, 28.52], [6.07, 3.11, 27.62], [4.44, 6.38, 26.67], [6.07, 4.75, 25.94], [4.45, 3.11, 24.12], [2.82, 4.75, 23.39], [4.45, 4.75, 22.42], [2.81, 6.38, 21.52], [4.44, 4.75, 20.61], [6.07, 4.73, 19.7], [4.45, 6.39, 18.94], [2.81, 1.48, 31.05], [4.44, 6.38, 30.36], [2.81, 6.38, 29.41], [4.44, 1.48, 28.52], [6.07, 6.38, 27.62], [4.44, 3.12, 26.67], [6.07, 1.48, 25.94], [4.45, 6.38, 24.12], [2.82, 1.48, 23.39], [4.45, 1.48, 22.42], [2.82, 3.12, 21.52], [4.45, 1.5, 20.6], [6.08, 1.49, 19.73], [4.43, 3.14, 18.91]], "largest_force_eV_per_A": 0.027}, "notes_on_the_results": {"warnings": ["The joined cell has rearranged, moving an atom of Au in AuSn₄ by 1.9 Å, and another search could end elsewhere."]}, "run_times": ["structure search with the learned potential PET-MAD and D3 (76 atoms): 133 s on 16 vCPUs (AMD EPYC).", "r²SCAN+rVV10 relaxation of a slab in our DFT code, 3 runs (20 to 76 atoms): 33 to 171 s each on 16 vCPUs (AMD EPYC).", "r²SCAN+rVV10 single point of a slab in our DFT code, 3 runs (20 to 76 atoms): 22 to 301 s each on 16 vCPUs (AMD EPYC, Intel Xeon)."]}